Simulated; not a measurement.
{"series": "Core levels of the products of the adsorption of the compounds MF3 on bare Ir(111)", "what_changes": "the central atom M", "about": "These values are gathered from the members' own records, and the series may have further members that aren't given here. A pair of members is compared in the methods that have both. The methods disagree on it if two put it in opposite orders, each by more than any stated margin, and it's otherwise too close to tell if one is within that margin. Signs are counted likewise. A percentage is null where the mean size is within the margin. Agreement between methods doesn't show that they're right.", "quantities": [{"quantity": "F 1s binding energy from the Fermi level, in eV", "methods_and_checks": ["Plane-wave PAW DFT in VASP 6.6.1, as the difference of total energies with and without a core hole, corrected on a surface for the hole's periodic images. Each functional takes the same structure, which r²SCAN+rVV10 in our DFT code relaxed, mostly from a learned potential's proposal. Each element's binding energies are tied to one measured line, so the functionals' agreement on their size shows little, and it's their changes between members that test them. The runs have a frozen core, and on our test molecules r²SCAN's 2p shifts of Al, Si, P and S were on average 6 to 7% larger than all-electron PySCF's, by up to 0.6 eV, and some metals' were off by as large a share or more. A small shift whose initial- and final-state parts nearly cancel can be off by a larger one. A member with unlike atoms of an element gives the sort that its note names. Unless the quantity names an element, that atom can be of another element from one member to the next, as the one that binds comes first. Outside metals each face has its own zero, its vacuum level, so a change of binding energy between faces includes that of their potentials, and spectra wouldn't show it as it stands. Members can differ in their site and coverage, and their own records have the known errors."], "members": [{"member": "NF3", "note": "1s of F, bonded to Ir of the surface; its sort is unchecked against measurements", "r²SCAN": 681.74, "RPBE": 681.86, "PBEsol": 681.95}, {"member": "ClF3", "note": "1s of F, bonded to Ir of the surface; its sort is unchecked against measurements", "r²SCAN": 681.78, "RPBE": 681.91, "PBEsol": 681.99}], "agreement": {"margin": 0.1, "all methods": {"on_each_member's_sign": {"agree": 2, "disagree": 0}, "on_each_pair's_order": {"agree": 0, "disagree": 0, "too_close_to_tell": 1}}, "RPBE against r²SCAN": {"on_each_member's_sign": {"agree": 2, "disagree": 0}, "on_each_pair's_order": {"agree": 0, "disagree": 0, "too_close_to_tell": 1}, "mean_difference": 0.125, "mean_absolute_difference_as_percent_of_the_mean_size": 0.0, "mean_absolute_difference_in_changes_between_members_as_percent_of_their_mean_size": null}, "PBEsol against r²SCAN": {"on_each_member's_sign": {"agree": 2, "disagree": 0}, "on_each_pair's_order": {"agree": 0, "disagree": 0, "too_close_to_tell": 1}, "mean_difference": 0.21, "mean_absolute_difference_as_percent_of_the_mean_size": 0.0, "mean_absolute_difference_in_changes_between_members_as_percent_of_their_mean_size": null}}}, {"quantity": "shift of the named atom's line from the free molecule's, in eV", "methods_and_checks": ["Plane-wave PAW DFT in VASP 6.6.1, as the difference of total energies with and without a core hole, corrected on a surface for the hole's periodic images. Each functional takes the same structure, which r²SCAN+rVV10 in our DFT code relaxed, mostly from a learned potential's proposal. Each element's binding energies are tied to one measured line, so the functionals' agreement on their size shows little, and it's their changes between members that test them. The runs have a frozen core, and on our test molecules r²SCAN's 2p shifts of Al, Si, P and S were on average 6 to 7% larger than all-electron PySCF's, by up to 0.6 eV, and some metals' were off by as large a share or more. A small shift whose initial- and final-state parts nearly cancel can be off by a larger one. A member with unlike atoms of an element gives the sort that its note names. Unless the quantity names an element, that atom can be of another element from one member to the next, as the one that binds comes first. Outside metals each face has its own zero, its vacuum level, so a change of binding energy between faces includes that of their potentials, and spectra wouldn't show it as it stands. Members can differ in their site and coverage, and their own records have the known errors."], "members": [{"member": "NF3", "note": "1s of F, bonded to Ir of the surface; counted from free NF3's F bonded to N; its sort is unchecked against measurements", "r²SCAN": -7.49, "RPBE": -7.38, "PBEsol": -7.18}, {"member": "ClF3", "note": "2p3/2 of Cl, bonded to 3 Ir of the surface; counted from free ClF3's Cl bonded to 3 F; its sort is unchecked against measurements", "r²SCAN": -8.5, "RPBE": -8.3, "PBEsol": -8.03}], "agreement": {"margin": 0.1, "all methods": {"on_each_member's_sign": {"agree": 2, "disagree": 0}, "on_each_pair's_order": {"agree": 1, "disagree": 0}}, "RPBE against r²SCAN": {"on_each_member's_sign": {"agree": 2, "disagree": 0}, "on_each_pair's_order": {"agree": 1, "disagree": 0}, "mean_difference": 0.155, "mean_absolute_difference_as_percent_of_the_mean_size": 1.9, "mean_absolute_difference_in_changes_between_members_as_percent_of_their_mean_size": 8.9}, "PBEsol against r²SCAN": {"on_each_member's_sign": {"agree": 2, "disagree": 0}, "on_each_pair's_order": {"agree": 1, "disagree": 0}, "mean_difference": 0.39, "mean_absolute_difference_as_percent_of_the_mean_size": 4.9, "mean_absolute_difference_in_changes_between_members_as_percent_of_their_mean_size": 15.8}}}, {"quantity": "shift from the substrate's own line, of a surface atom that the species has changed, in eV", "methods_and_checks": ["Plane-wave PAW DFT in VASP 6.6.1, as the difference of total energies with and without a core hole, corrected on a surface for the hole's periodic images. Each functional takes the same structure, which r²SCAN+rVV10 in our DFT code relaxed, mostly from a learned potential's proposal. Each element's binding energies are tied to one measured line, so the functionals' agreement on their size shows little, and it's their changes between members that test them. The runs have a frozen core, and on our test molecules r²SCAN's 2p shifts of Al, Si, P and S were on average 6 to 7% larger than all-electron PySCF's, by up to 0.6 eV, and some metals' were off by as large a share or more. A small shift whose initial- and final-state parts nearly cancel can be off by a larger one. A member with unlike atoms of an element gives the sort that its note names. Unless the quantity names an element, that atom can be of another element from one member to the next, as the one that binds comes first. Outside metals each face has its own zero, its vacuum level, so a change of binding energy between faces includes that of their potentials, and spectra wouldn't show it as it stands. Members can differ in their site and coverage, and their own records have the known errors."], "members": [{"member": "NF3", "note": "4f7/2 of surface Ir bonded to 9 Ir, and to N of the species; its sort is unchecked against measurements", "r²SCAN": 0.46, "RPBE": 0.39, "PBEsol": 0.38}, {"member": "ClF3", "note": "4f7/2 of surface Ir bonded to 9 Ir, and to F of the species; its sort is unchecked against measurements", "r²SCAN": 0.13, "RPBE": 0.13, "PBEsol": 0.14}], "agreement": {"margin": 0.1, "all methods": {"on_each_member's_sign": {"agree": 2, "disagree": 0}, "on_each_pair's_order": {"agree": 1, "disagree": 0}}, "RPBE against r²SCAN": {"on_each_member's_sign": {"agree": 2, "disagree": 0}, "on_each_pair's_order": {"agree": 1, "disagree": 0}, "mean_difference": -0.035, "mean_absolute_difference_as_percent_of_the_mean_size": 11.9, "mean_absolute_difference_in_changes_between_members_as_percent_of_their_mean_size": 21.2}, "PBEsol against r²SCAN": {"on_each_member's_sign": {"agree": 2, "disagree": 0}, "on_each_pair's_order": {"agree": 1, "disagree": 0}, "mean_difference": -0.035, "mean_absolute_difference_as_percent_of_the_mean_size": 15.3, "mean_absolute_difference_in_changes_between_members_as_percent_of_their_mean_size": 27.3}}}]}